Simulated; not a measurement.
{"formula": "FeNi3As2", "space_group": "P-1", "property": "plasma frequency and Fermi velocity", "method": {"name": "r²SCAN", "program": "The DFT code and BoltzTraP2 26.3.1", "known_error": "In our tests on 28 metals, its plasma frequencies missed the measured ones by 13% in the median and were mostly too high, most of all in the magnets Fe and FeSn, at 1.7 and 2.6 times the measured."}, "notes": ["BoltzTraP2 interpolated the bands from 7876 irreducible k-points. The sums over the Fermi surface are at 300 K, without spin–orbit coupling. The plasma frequency is Drude's, unscreened. All electrons are taken to have one mean free path λ, which isn't calculated. Correlations that make electrons heavier are left out.", "These are the figures of the magnetic order that is given, and can change much with that order.", "The remaining notes are on the crystal's structure and ground state.", "r²SCAN puts the magnetic metals Cr, Fe and Co too low in energy beside many of their compounds, so one that has been made can seem unstable, most of all where that element is among its competing phases.", "r²SCAN can give a metal moments that are too large, or that the real one lacks, and can choose the wrong order."], "caution": "The crystal's structure or ground state is in some doubt; see the notes after the results.", "values": {"plasma_frequency_eV": 2.38, "rms_fermi_velocity_1e5_m_per_s": 2.24, "resistivity_times_mean_free_path_1e-16_ohm_m2": 21.0, "lowest_plasma_frequency_eV": 2.12, "highest_plasma_frequency_eV": 2.77, "resistivity_times_mean_free_path_along_best_axis_1e-16_ohm_m2": 16.3, "resistivity_times_mean_free_path_along_worst_axis_1e-16_ohm_m2": 26.5}, "structure": {"cell": {"a": 5.055, "b": 5.16, "c": 6.547, "alpha": 69.77, "beta": 70.56, "gamma": 88.08}, "sites": [["Fe", "2i", 0.235, 0.4981, 0.002], ["Ni", "2i", 0.1406, 0.3825, 0.6621], ["Ni", "2i", 0.2508, 0.0008, 0.0027], ["Ni", "2i", 0.3646, 0.1171, 0.3307], ["As", "2i", 0.1237, 0.8829, 0.7192], ["As", "2i", 0.3833, 0.6274, 0.2738]], "relaxed_in": "r²SCAN", "starting_structure": "a calculated one from the Alexandria database"}, "ground_state": {"method": "r²SCAN", "program": "dft", "energy_above_hull_meV_per_atom": 104, "magnetic_order": "antiferromagnetic"}, "notes_on_the_results": {"notes": ["The plasma frequency is 2.77 eV at 5° from a, 2.21 at 19° from [011] and 2.12 at 14° from [01−1], with a root mean square of 2.38. On their own k-mesh, these sums have 0.54 states per eV and atom at the Fermi level.", "The resistivity times λ is 16.3 × 10⁻¹⁶ Ω m² at 4° from a, 22.7 at 14° from [011] and 26.5 at 17° from [01−1], with a harmonic mean of 21.0.", "The remaining notes are on the crystal's structure and ground state.", "The crystal's relaxation began in space group Ibam with 12 atoms in the primitive cell, and didn't keep that symmetry.", "Against the structure on which the magnetic orders were first compared, the lowest one's relaxation strains the crystal by up to 5.5% and shifts atoms by up to 0.28 Å."]}, "run_times": {"this_property": ["r²SCAN single point with band energies, 53 runs (24 atoms, 336 k-points, spin-polarised): from 1.7 min to 6.4 min (both of those: bands at 281 k-points) on 16 vCPUs, summing to 2.4 h.", "BoltzTraP2, band interpolation and Boltzmann transport, 4 runs (24 atoms, 20 bands): from 5 s (141 irreducible k-points) to 32 s (2,702 irreducible k-points) on 4 vCPUs (Intel Xeon), summing to 50 s.", "BoltzTraP2, band interpolation and Boltzmann transport (24 atoms, 20 bands, 7,876 irreducible k-points): 2.6 min on 32 vCPUs (AMD EPYC).", "Together these used 40 vCPU-hours."]}}